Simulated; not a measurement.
{"formula": "Sc2In", "space_group": "P6_3/mmc", "property": "vacancy", "of": {"defect": "Sc vacancy", "site": ["Sc", "2c", "1/3", "2/3", 0.25], "charge": 0}, "method": {"name": "r²SCAN supercell, relaxed in a fixed cell", "program": "dft", "known_error": "In 25 pure metals the vacancy's energy was 0.3 eV from the measured one on average and up to 1.1 eV off; no alloy or metallic compound was checked, and of magnetic compounds only two oxides, whose O vacancies were 0.3 and 0.9 eV too high."}, "notes": ["It is in a ferromagnetic supercell of 48 atoms that repeats every 10.1 Å.", "In the compound the chemical potential of Sc is at most its element's, and wherever it is lower, the vacancy costs less by as much.", "An element's sites are numbered in the order in which the structure lists them.", "The remaining notes are on the crystal's structure and ground state.", "r²SCAN can give a metal moments that are too large, or that the real one lacks, and can choose the wrong order."], "caution": "The crystal's structure or ground state is in some doubt; see the notes after the results.", "structure": {"cell": {"a": 5.034, "c": 6.296}, "sites": [["Sc", "2a", 0, 0, 0], ["Sc", "2c", "1/3", "2/3", 0.25], ["In", "2d", "1/3", "2/3", 0.75]], "relaxed_in": "r²SCAN", "starting_structure": "a calculated one from the Materials Project"}, "values": {"formation_energy_with_its_atom_put_in_its_element_eV": 1.57, "the_same_with_no_atom_moved_eV": 1.72, "element_as": "hcp Sc (space group P6_3/mmc, ferromagnetic in r²SCAN, unlike the real metal; the moments lower that metal by about 40 meV per Sc atom)", "change_of_net_moment_muB": -3.3}, "ground_state": {"method": "r²SCAN", "program": "dft", "energy_above_hull_meV_per_atom": 0, "magnetic_order": "ferromagnetic", "kind_of_order_is_decided_in_this_method": false}, "notes_on_the_results": {"notes": ["Of the sites that DFT relaxed, the cheapest is Sc2.", "Relaxing moves the nearest atoms: 5 In by up to 0.10 Å inwards; 6 Sc by 0.10 Å inwards.", "A learned potential (PET-OMat) gave DFT its first guesses, and found no other low minimum by pushing the atoms around this vacancy. Also relaxed: Sc1, 0.19 eV higher (its largest move is Sc's 0.18 Å). That comparison is only on the relaxation's coarser k-points.", "The remaining notes are on the crystal's structure and ground state.", "The magnetic order is undecided, since the lowest states are too close to rank with confidence."]}, "run_times": {"this_property": ["The learned potential PET-OMat, relaxations of a supercell with a vacancy (47 atoms, 2 defect positions): 31 s on 16 vCPUs (AMD EPYC).", "r²SCAN relaxation in a fixed cell, 3 runs (3×3×3 k-mesh, spin-polarised): from 56 s (47 atoms, 4 steps) to 1.8 min (47 atoms, 7 steps) on 16 vCPUs (AMD EPYC), summing to 4.0 min.", "r²SCAN single point, 2 runs (6 atoms, spin-polarised): 11 s (6×6×6 k-mesh) and 30 s (1,440 k-points) on 4 vCPUs (AMD EPYC).", "r²SCAN single point, 3 runs (47 atoms, spin-polarised): from 38 s (3×3×3 k-mesh) to 3.2 min (180 k-points) on 16 vCPUs (AMD EPYC), summing to 4.8 min.", "Together these used 2.5 vCPU-hours.", "Its runs, timed or not, include those on the perfect crystal, but not any shared ones behind its element's energy."]}}